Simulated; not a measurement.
{"material": "amorphous SiO₂/largely crystalline HfO₂ with an oxide layer of 75% Pr and 25% Sr", "family": "dipole layers between amorphous silica and largely crystalline hafnia", "design": {"dopant": "Sr", "codopant": "Pr", "share": 75}, "added_cations_1e14_per_cm2": {"Pr": 5.44, "Sr": 1.81}, "method": "Learned potentials made this structure. NEP89 quenched the two films, and PET-MAD relaxed them, and then, with every mass set to 25 u, melted the middle of the stack at 5000 K, held it at 3200 K for 4.5 ps, cooled it to 1400 K in 9 ps and then to 100 K, and relaxed it. r²SCAN in our DFT code at 500 eV (PAW, Γ point, dipole correction) then relaxed it for up to 12 steps, towards 0.12 eV/Å. Atoms tagged 0 stayed where the potentials put them, and those tagged 2 moved as one body. The undoped stacks' and crystalline oxides' values were calculated beforehand in our DFT code, with the same PAW files. A threshold shift is the vacuum step of a blank, which is the same stack with a layer of HfO₂, less this stack's. The learned potential is poor for open 4f shells, so it melted La in place of Pr, and only the DFT relaxation tells the two apart. There Pr is trivalent, with its 4f electrons held in the core, so their levels are left out of the gap.", "check_against_measurements": "This method missed its check: for six elements, differences between mean shifts were 0.32 V off, where 0.25 was allowed and predicting no change gives 0.44. That supports a large change's direction, and not its size. The other quantities are unchecked. No measured shift was compared for Pr. Measured with Sr alone, in other stacks: the most negative of five caps of unknown dose (Kirsch et al., Applied Physics Letters, 2008), whose shifts were 0.25 to 0.6 V in size (Sivasubramani et al., VLSI Symposium 2007).", "limits": "There is no silicon channel, gate metal or fixed charge, and the layer was put at the interface by hand. The potentials have no explicit long-range electrostatics. PET-MAD's energies favour large dipoles more than r²SCAN's do, so it probably exaggerates differences between layers. The slab's free faces can set its gap. The melt's height is fixed by an assumed volume for each oxide, which the added thickness mostly repeats.", "note": "This is one small glass. Its step scatters from glass to glass by 0.6 to 1.2 V, depending on the layer, so only the mean of many is a prediction. A state's shares are as our DFT code divides it among the atoms, and another division would give other shares.", "caution": "Some of these results are doubtful; see the notes after them.", "zero_of_the_shifts": "The blank only adds HfO₂ to HfO₂, which should shift nothing, yet its vacuum step lies 0.26 ± 0.05 V from that of the stack with no layer, for an unknown cause. So the zero of these shifts is unsure by about that much, and those from the blank were mostly more negative than the measured ones.", "threshold_shift_of_all_cells_V": {"mean": -0.801, "standard_error": 0.067, "cells": 128, "mean_from_the_stack_with_no_layer": -0.536}, "r2SCAN": {"vacuum_step_hafnia_less_silica_eV": 0.21, "slab_gap_eV": 3.932, "highest_filled_state_shares": {"O": 0.95, "Si": 0.0, "Hf": 0.05, "Sr": 0.0, "Pr": 0.0}, "lowest_empty_state_shares": {"O": 0.67, "Si": 0.19, "Hf": 0.01, "Sr": 0.01, "Pr": 0.11}, "threshold_shift_V": -2.064, "largest_force_left_eV_per_angstrom": 0.85, "dopants": {"Pr": {"effective_coordination_number": 5.01, "oxygen_bond_angstrom": 2.392, "share_of_its_oxygens_on_Si": 0.45, "share_of_its_oxygens_on_Hf": 0.41}, "Sr": {"effective_coordination_number": 6.13, "oxygen_bond_angstrom": 2.637, "share_of_its_oxygens_on_Si": 0.55, "share_of_its_oxygens_on_Hf": 0.45}}, "Si_O_Si_bridges": 44, "oxygens_on_one_Si": 8, "O_O_bonds": 0}, "structure_from_the_learned_potentials": {"cell_angstrom": [10.5, 10.5, 29.0], "elements": "O O O O O O O O O O Si O O Si O Si O Si Si Si O O Si O Si Si O O O O O O O O O Si Si Si Si O O O O Si Si Si Si O O O O O O Si O Si Si Si O Si Si O O O Si O O O O O O O Hf O O Hf O O O Hf Hf O Hf O Hf Hf Hf Hf O Hf O O Hf O O O Hf Hf Hf O O O O O O O O O O O O Hf Hf O Hf Hf O O O Hf O O Hf O O O O O Hf O O O O O O Hf O O Hf O O O O Hf O O Sr O Pr Pr O O Pr O Pr O Pr O Sr O O O Pr", "tags": "0000001010011001100101110011100000010111111100110101001010111010101111111112112222111122112121221122222111122212112212111111212121221221221122221111111111111111111", "positions_angstrom": [[5.554, 1.892, 6.023], [6.562, 4.452, 5.515], [10.26, 9.547, 7.461], [0.335, 1.472, 8.58], [4.855, 10.169, 7.388], [3.696, 0.195, 5.047], [9.542, 4.635, 11.459], [0.95, 10.071, 5.134], [6.618, 6.094, 14.942], [6.982, 8.707, 7.489], [5.445, 3.518, 6.318], [3.469, 7.504, 13.702], [1.663, 1.213, 11.595], [2.313, 3.588, 5.951], [0.058, 5.784, 7.726], [3.579, 7.047, 9.364], [10.264, 4.055, 18.808], [0.138, 5.9, 6.112], [1.889, 1.726, 8.183], [3.815, 6.911, 12.286], [4.656, 7.613, 8.293], [2.025, 7.15, 8.864], [2.835, 3.061, 15.661], [7.966, 3.735, 9.441], [2.177, 0.62, 5.507], [10.296, 10.442, 8.789], [7.078, 4.241, 11.919], [3.197, 3.245, 11.167], [8.847, 2.187, 11.308], [8.821, 9.131, 5.43], [3.919, 3.954, 5.86], [5.776, 3.847, 7.908], [0.394, 7.495, 5.762], [2.238, 0.575, 7.116], [6.264, 9.827, 5.247], [5.594, 10.157, 11.313], [7.304, 8.705, 5.875], [3.085, 1.638, 10.917], [0.755, 6.153, 9.118], [0.127, 6.699, 12.549], [8.826, 0.154, 9.479], [6.425, 5.737, 9.886], [3.673, 7.724, 10.85], [2.834, 4.723, 10.634], [7.601, 5.665, 5.958], [6.919, 4.729, 8.712], [8.57, 0.615, 11.023], [5.448, 9.295, 12.646], [7.612, 5.646, 7.58], [3.833, 5.432, 9.58], [9.173, 5.46, 5.511], [9.713, 10.42, 11.948], [2.057, 3.175, 7.499], [10.387, 9.056, 5.918], [0.762, 9.816, 9.98], [5.102, 0.3, 5.904], [6.655, 5.801, 11.485], [5.566, 8.991, 8.254], [1.35, 4.846, 9.956], [0.818, 10.265, 11.576], [8.333, 3.644, 11.007], [7.103, 7.134, 5.421], [5.388, 6.34, 12.28], [1.957, 2.213, 5.085], [9.571, 6.31, 11.472], [1.336, 4.87, 5.601], [5.666, 9.476, 9.812], [7.989, 6.72, 11.797], [2.865, 5.565, 12.027], [10.031, 6.776, 9.988], [2.972, 1.498, 9.33], [7.048, 0.401, 11.44], [4.977, 2.988, 18.444], [10.059, 9.323, 18.075], [8.313, 7.066, 20.288], [1.354, 7.228, 22.42], [6.589, 7.078, 18.243], [8.189, 4.546, 20.068], [8.354, 5.862, 23.896], [10.105, 4.563, 23.525], [4.857, 1.979, 22.423], [4.857, 5.859, 23.892], [9.895, 5.742, 19.873], [8.381, 1.728, 20.249], [1.38, 2.759, 18.619], [8.345, 8.269, 18.592], [6.603, 9.812, 23.522], [6.607, 4.566, 23.523], [8.428, 9.678, 20.08], [6.698, 0.38, 19.782], [6.603, 8.339, 22.13], [2.278, 4.56, 18.592], [1.354, 1.977, 22.425], [1.398, 7.309, 16.317], [1.353, 8.668, 23.945], [8.352, 0.61, 23.9], [5.043, 8.545, 18.042], [10.19, 0.197, 19.806], [10.102, 9.813, 23.523], [3.105, 3.089, 22.139], [10.105, 3.089, 22.137], [8.351, 8.669, 23.942], [4.858, 3.419, 23.95], [4.205, 3.38, 16.521], [1.269, 6.691, 20.226], [4.892, 6.999, 20.322], [3.434, 7.167, 18.103], [4.851, 0.61, 23.895], [10.105, 8.339, 22.133], [3.104, 8.34, 22.133], [3.201, 1.859, 18.482], [8.354, 7.227, 22.418], [3.155, 5.985, 19.733], [1.317, 1.705, 20.334], [4.854, 7.228, 22.419], [3.106, 4.563, 23.525], [1.505, 9.721, 19.64], [1.355, 5.858, 23.894], [4.98, 9.712, 19.826], [6.474, 5.676, 19.72], [6.882, 9.61, 18.061], [9.808, 2.568, 14.14], [1.582, 8.868, 17.584], [6.63, 1.772, 18.286], [8.355, 3.42, 23.95], [10.153, 1.508, 18.273], [10.102, 5.81, 21.938], [4.706, 4.537, 19.713], [8.355, 1.976, 22.425], [4.964, 1.746, 20.268], [1.354, 3.417, 23.953], [3.097, 0.561, 21.939], [9.586, 6.636, 18.09], [3.104, 5.812, 21.939], [10.1, 0.561, 21.94], [3.271, 0.311, 19.774], [4.854, 8.667, 23.946], [6.602, 0.561, 21.939], [8.3, 3.074, 18.621], [3.362, 9.804, 17.872], [1.351, 0.609, 23.897], [6.606, 5.811, 21.935], [6.607, 3.09, 22.136], [3.103, 9.814, 23.523], [1.483, 9.408, 12.725], [9.866, 5.368, 14.76], [3.393, 10.067, 14.296], [2.331, 4.542, 15.077], [7.893, 4.25, 14.917], [9.951, 1.009, 15.878], [2.885, 2.014, 14.458], [1.287, 9.946, 15.916], [0.792, 3.898, 13.333], [1.451, 2.7, 16.562], [0.266, 8.127, 14.384], [5.088, 8.566, 16.019], [0.498, 5.248, 16.708], [4.37, 0.793, 11.4], [4.13, 6.174, 15.754], [6.629, 4.274, 18.118], [8.865, 9.246, 14.955], [8.771, 3.127, 16.653], [6.786, 8.262, 14.465]]}, "structure_after_r2SCAN": {"cell_angstrom": [10.5, 10.5, 29.0], "elements": "O O O O O O O O O O Si O O Si O Si O Si Si Si O O Si O Si Si O O O O O O O O O Si Si Si Si O O O O Si Si Si Si O O O O O O Si O Si Si Si O Si Si O O O Si O O O O O O O Hf O O Hf O O O Hf Hf O Hf O Hf Hf Hf Hf O Hf O O Hf O O O Hf Hf Hf O O O O O O O O O O O O Hf Hf O Hf Hf O O O Hf O O Hf O O O O O Hf O O O O O O Hf O O Hf O O O O Hf O O Sr O Pr Pr O O Pr O Pr O Pr O Sr O O O Pr", "tags": "0000001010011001100101110011100000010111111100110101001010111010101111111112112222111122112121221122222111122212112212111111212121221221221122221111111111111111111", "positions_angstrom": [[5.554, 1.892, 6.023], [6.562, 4.452, 5.515], [10.26, 9.547, 7.461], [0.335, 1.472, 8.58], [4.855, 10.169, 7.388], [3.696, 0.195, 5.047], [9.558, 4.715, 11.553], [0.95, 10.071, 5.134], [7.09, 5.962, 14.597], [6.982, 8.707, 7.489], [5.445, 3.518, 6.318], [3.362, 7.449, 13.636], [1.64, 1.253, 11.533], [2.313, 3.588, 5.951], [0.058, 5.784, 7.726], [3.561, 7.026, 9.346], [10.771, 3.864, 18.659], [0.138, 5.9, 6.112], [1.889, 1.726, 8.183], [3.734, 6.82, 12.244], [4.656, 7.613, 8.293], [1.986, 7.141, 8.904], [3.26, 2.899, 15.431], [8.056, 3.808, 9.411], [2.177, 0.62, 5.507], [10.296, 10.442, 8.789], [7.1, 4.151, 11.876], [3.19, 3.225, 11.138], [8.957, 2.224, 11.232], [8.821, 9.131, 5.43], [3.919, 3.954, 5.86], [5.776, 3.847, 7.908], [0.394, 7.495, 5.762], [2.238, 0.575, 7.116], [6.264, 9.827, 5.247], [5.67, 10.154, 11.292], [7.304, 8.705, 5.875], [3.11, 1.596, 10.897], [0.711, 6.134, 9.132], [-0.198, 7.221, 12.413], [8.822, 0.157, 9.453], [6.312, 5.648, 9.893], [3.717, 7.676, 10.834], [2.768, 4.682, 10.558], [7.601, 5.665, 5.958], [6.919, 4.729, 8.712], [8.604, 0.655, 10.994], [5.637, 9.218, 12.583], [7.612, 5.646, 7.58], [3.773, 5.398, 9.52], [9.173, 5.46, 5.511], [9.722, 10.421, 11.912], [2.057, 3.175, 7.499], [10.387, 9.056, 5.918], [0.776, 9.812, 9.964], [5.102, 0.3, 5.904], [6.555, 5.68, 11.502], [5.566, 8.991, 8.254], [1.286, 4.775, 9.89], [0.828, 10.257, 11.569], [8.424, 3.687, 10.982], [7.103, 7.134, 5.421], [5.234, 6.098, 12.296], [1.957, 2.213, 5.085], [9.427, 6.393, 11.434], [1.336, 4.87, 5.601], [5.714, 9.49, 9.79], [7.815, 6.707, 11.705], [2.684, 5.557, 11.933], [9.917, 6.7, 9.911], [3.0, 1.489, 9.304], [7.062, 0.519, 11.393], [5.444, 2.795, 18.207], [10.541, 9.122, 17.887], [8.779, 6.893, 20.036], [1.823, 7.028, 22.17], [7.045, 6.897, 17.994], [8.655, 4.381, 19.833], [8.823, 5.662, 23.646], [10.573, 4.363, 23.275], [5.325, 1.779, 22.173], [5.325, 5.66, 23.642], [10.36, 5.58, 19.629], [8.857, 1.539, 20.007], [1.85, 2.559, 18.383], [8.805, 8.083, 18.335], [7.071, 9.612, 23.272], [7.076, 4.366, 23.273], [8.882, 9.487, 19.837], [7.179, 0.205, 19.536], [7.072, 8.139, 21.88], [2.76, 4.371, 18.292], [1.822, 1.777, 22.175], [1.847, 7.03, 16.235], [1.822, 8.468, 23.696], [8.821, 0.41, 23.65], [5.522, 8.376, 17.831], [10.647, 0.001, 19.581], [10.571, 9.614, 23.273], [3.574, 2.889, 21.889], [10.573, 2.889, 21.887], [8.82, 8.469, 23.692], [5.326, 3.219, 23.7], [4.665, 3.098, 16.236], [1.735, 6.518, 19.955], [5.354, 6.818, 20.062], [3.906, 7.009, 17.884], [5.32, 0.41, 23.645], [10.573, 8.139, 21.883], [3.573, 8.14, 21.883], [3.664, 1.67, 18.246], [8.822, 7.027, 22.168], [3.617, 5.788, 19.48], [1.783, 1.503, 20.085], [5.322, 7.028, 22.169], [3.574, 4.363, 23.275], [1.984, 9.522, 19.444], [1.824, 5.658, 23.644], [5.456, 9.539, 19.589], [6.929, 5.495, 19.477], [7.348, 9.442, 17.818], [10.093, 2.208, 13.999], [2.074, 8.609, 17.457], [7.12, 1.597, 18.025], [8.824, 3.22, 23.7], [10.602, 1.322, 18.04], [10.57, 5.61, 21.688], [5.153, 4.352, 19.468], [8.823, 1.777, 22.175], [5.444, 1.57, 20.006], [1.822, 3.217, 23.703], [3.565, 0.361, 21.689], [10.015, 6.42, 17.828], [3.573, 5.612, 21.689], [10.569, 0.361, 21.69], [3.739, 0.127, 19.538], [5.322, 8.468, 23.696], [7.07, 0.362, 21.689], [8.767, 2.936, 18.41], [3.825, 9.616, 17.646], [1.82, 0.409, 23.647], [7.075, 5.611, 21.686], [7.076, 2.89, 21.886], [3.571, 9.615, 23.274], [1.607, 9.481, 12.695], [10.443, 5.102, 14.421], [3.733, 9.947, 14.237], [2.77, 4.38, 14.891], [8.428, 4.1, 14.652], [10.34, 0.69, 15.753], [3.162, 1.922, 14.147], [1.73, 9.718, 15.786], [1.23, 3.429, 13.235], [1.883, 2.512, 16.321], [0.755, 7.931, 14.356], [5.534, 8.379, 15.783], [0.892, 4.949, 16.502], [4.373, 0.722, 11.394], [4.533, 6.039, 15.532], [7.07, 4.096, 17.907], [9.293, 9.094, 14.98], [9.321, 3.171, 16.487], [7.26, 8.161, 14.268]]}, "notes_on_the_results": {"known_limit": "Where our DFT code holds a lanthanide's 4f shell in the core, it uses pslibrary's PAW files with an added f projector. That projector was set by agreement with VASP, so a repeat in VASP isn't wholly independent. "}, "run_times": ["melt and quench of 2 cells with the learned potential PET-MAD, 64 runs (163 atoms): 2,326 to 5,967 s each on 4 vCPUs (AMD EPYC, Intel Xeon).", "r²SCAN relaxation in our DFT code, 128 runs (163 atoms): 181 to 1,067 s each on 16 vCPUs (AMD EPYC, Intel Xeon).", "HSE06 single point in our DFT code, 4 runs (163 atoms): 485 to 1,467 s each on 16 vCPUs (AMD EPYC, Intel Xeon)."]}